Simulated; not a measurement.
{"formula": "Ba4Ir6O19", "space_group": "I23", "property": "electric field gradients and quadrupole couplings", "method": {"name": "r²SCAN", "program": "dft", "known_error": "These runs use the DFT code's usual PAW data, as the ground state did."}, "notes": ["The gradients are for atoms at rest. Vzz is the tensor's principal value of largest size. A coupling is the size of eQVzz/h, for the isotope's tabulated quadrupole moment Q (Stone, IAEA, INDC(NDS)-0833, 2021). A site's number counts its element's sites in the structure's order.", "Spin–orbit coupling is left out, which can move the gradients at and beside Ir. In our tests it moved some heavy elements' by next to nothing, and Bi's in Bi₂Se₃ by over half.", "The gradient at Ir depends on how its open d shell is filled, which spin–orbit coupling, left out here, can change. In our tests on four salts of Fe with nearly degenerate d orbitals, the splittings were mostly 1.6 to 3 times too large.", "The remaining notes are on the crystal's structure and ground state.", "Without a U, r²SCAN can turn an insulating oxide or halide with moments into a metal.", "The magnetic orders were compared without spin–orbit coupling, which is strong on Ir, and can change which is lowest.", "r²SCAN can give a metal moments that are too large, or that the real one lacks, and can choose the wrong order."], "caution": "Some of these results are doubtful; see the notes after them.", "values": {"sites": {"Ba": {"Vzz_1e21_V_per_m2": 0.66, "asymmetry": 0.25, "isotope": "137Ba", "quadrupole_coupling_size_MHz": 3.75, "highest_NQR_line_MHz": 1.89}, "Ir": {"Vzz_1e21_V_per_m2": -21.5, "asymmetry": 0.41, "Vzz_axis": "along ⟨100⟩", "isotope": "191Ir", "quadrupole_coupling_size_MHz": 424, "highest_NQR_line_MHz": 218}, "O1": {"Vzz_1e21_V_per_m2": 0.04}, "O2": {"Vzz_1e21_V_per_m2": -7.43, "asymmetry": 0.91, "isotope": "17O", "quadrupole_coupling_size_MHz": 4.6, "highest_NQR_line_MHz": 1.24}, "O3": {"Vzz_1e21_V_per_m2": 8.47, "asymmetry": 0.19, "isotope": "17O", "quadrupole_coupling_size_MHz": 5.24, "highest_NQR_line_MHz": 1.56}}}, "structure": {"cell": {"a": 9.435}, "sites": [["Ba", "8c", 0.1544, 0.1544, 0.1544], ["Ir", "12e", 0.1597, 0.5, 0], ["O", "2a", 0, 0, 0], ["O", "12d", 0.3634, 0, 0], ["O", "24f", 0.0093, 0.2962, 0.6533]], "relaxed_in": "r²SCAN", "starting_structure": "a guess, made by putting other elements into another crystal's structure, and relaxing or resizing it with learned potentials"}, "ground_state": {"method": "r²SCAN", "program": "dft", "energy_above_hull_meV_per_atom": 0, "magnetic_order": "antiferromagnetic"}, "notes_on_the_results": {"notes": ["By Löwdin's projections in the DFT code, Ir's d orbitals hold 6.82 electrons, and dxy + dx²−y² − (dxz + dyz)/2 − dz² is −0.21, with z along the axis of Vzz. These counts move charge from anions to cations, so they compare only between sites with like neighbours, and to about 0.03 electron. A positive imbalance makes Vzz more positive, but uneven p orbitals, which aren't counted, often outweigh it.", "The gradient at Ir is less sure than the known error says.", "At Ba, O1, O2 and O3, a coarser mesh of k-points may change the gradient by up to a quarter, or by 0.04 × 10²¹ V/m² where it is small.", "At O1 the asymmetry comes out as 0.08, and 17O's coupling and highest NQR line as 0.023 and 0.007 MHz. Only Vzz is given as a value, and it shows only that the gradient is near zero, since in a metal so small a one may be mostly the k-mesh's noise.", "The gradients are those of the magnetic state, whose order, uneven filling of the orbitals or slight distortion can give a site a gradient or an asymmetry that the structure's symmetry forbids. Where it makes a site's atoms differ, the largest is given. Vzz runs from −21.5 to −16.2 at Ir, from −7.43 to +7.00 at O2 and from +8.06 to +8.47 at O3. An NQR line leaves out the hyperfine field of that order, which would split it.", "Where the asymmetry is near 1, Vzz's sign and axis say little.", "The remaining notes are on the crystal's structure and ground state.", "Spin–orbit coupling takes the ground state's density of states at the Fermi level from 0.28 to 0.46 per eV per atom.", "By the formula's charges, its Ir has four 5d electrons, and in an octahedron spin–orbit coupling usually leaves such an ion with no moment (J = 0). So the real crystal may well have no moments on Ir, and no order of them. In our tests K₂OsBr₆ and Ba₂YIrO₆ kept their moments even with the coupling, though both are really non-magnetic (Warzanowski et al., doi:10.1103/PhysRevB.108.125120, 2023; and Hammerath et al., arXiv:1707.06027, 2017)."]}, "run_times": {"this_property": ["r²SCAN single point with electric field gradients (58 atoms, 128 k-points, spin-polarised): 6.5 min on 16 vCPUs (Intel Xeon).", "r²SCAN single point with electric field gradients on a coarser k-mesh as a check (58 atoms, 60 k-points, spin-polarised): 97 s on 16 vCPUs (Intel Xeon).", "r²SCAN single point (58 atoms, 108 k-points, spin-polarised): 7.9 min on 16 vCPUs (AMD EPYC).", "Together these used 4.3 vCPU-hours."]}}